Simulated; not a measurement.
{"formula": "Ti6NbIn3", "space_group": "P2_1/m", "property": "plasma frequency and Fermi velocity", "method": {"name": "r²SCAN", "program": "The DFT code and BoltzTraP2 26.3.1", "known_error": "In our tests on 28 metals, its plasma frequencies missed the measured ones by 13% in the median and were mostly too high, most of all in the magnets Fe and FeSn, at 1.7 and 2.6 times the measured."}, "notes": ["BoltzTraP2 interpolated the bands from 1145 irreducible k-points. The sums over the Fermi surface are at 300 K, without spin–orbit coupling. The plasma frequency is Drude's, unscreened. All electrons are taken to have one mean free path λ, which isn't calculated. Correlations that make electrons heavier are left out.", "These are the figures of the magnetic order that is given, and can change much with that order.", "The remaining notes are on the crystal's structure and ground state.", "r²SCAN can give a metal moments that are too large, or that the real one lacks, and can choose the wrong order."], "structure": {"cell": {"a": 8.124, "b": 4.726, "c": 10.093, "beta": 106.89}, "sites": [["Ti", "2e", 0.0537, 0.25, 0.3853], ["Ti", "2e", 0.1537, 0.25, 0.6931], ["Ti", "2e", 0.2297, 0.25, 0.9842], ["Ti", "2e", 0.4564, 0.25, 0.5863], ["Ti", "2e", 0.6635, 0.25, 0.1965], ["Ti", "2e", 0.8714, 0.25, 0.8072], ["Nb", "2e", 0.9488, 0.25, 0.1022], ["In", "2e", 0.3446, 0.25, 0.2825], ["In", "2e", 0.5516, 0.25, 0.8946], ["In", "2e", 0.7693, 0.25, 0.4935]], "relaxed_in": "r²SCAN", "starting_structure": "a calculated one from the Alexandria database"}, "values": {"plasma_frequency_eV": 1.54, "rms_fermi_velocity_1e5_m_per_s": 1.69, "resistivity_times_mean_free_path_1e-16_ohm_m2": 38.0, "lowest_plasma_frequency_eV": 1.28, "highest_plasma_frequency_eV": 1.71, "resistivity_times_mean_free_path_along_best_axis_1e-16_ohm_m2": 32.2, "resistivity_times_mean_free_path_along_worst_axis_1e-16_ohm_m2": 52.8, "spin_polarisation_of_current_percent": 31}, "ground_state": {"method": "r²SCAN", "program": "dft", "energy_above_hull_meV_per_atom": 22, "magnetic_order": "ferrimagnetic"}, "notes_on_the_results": {"notes": ["The plasma frequency is 1.71 eV at 9° from c, 1.61 along b and 1.28 at 9° from the normal to the bc plane, with a root mean square of 1.54.", "The resistivity times λ is 32.2 × 10⁻¹⁶ Ω m² at 7° from c, 34.6 along b and 52.8 at 7° from the normal to the bc plane, with a harmonic mean of 38.0.", "The mean plasma frequency is 1.25 eV for the majority spin and 0.90 eV for the minority spin, which add in squares. In these sums the two spins have 0.28 and 0.31 states per eV and atom, with root-mean-square velocities of 1.99 and 1.37 × 10⁵ m/s. With one relaxation time, the current's spin polarisation is 31%, in favour of the majority spin."]}, "run_times": {"this_property": ["r²SCAN single point with band energies, 9 runs (20 atoms, 288 k-points, spin-polarised): from 2.6 min (bands at 63 k-points) to 6.8 min (bands at 320 k-points) on 16 vCPUs (Intel Xeon), summing to 36 min.", "BoltzTraP2, band interpolation and Boltzmann transport, 4 runs (20 atoms, 27 bands): from 5 s (63 irreducible k-points) to 15 s (1,145 irreducible k-points) on 4 vCPUs (AMD EPYC), summing to 34 s.", "Together these used 9.6 vCPU-hours."]}}